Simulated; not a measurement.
{"formula": "Na5CuF8", "space_group": "Cmmm", "property": "electric field gradients and quadrupole couplings", "method": {"name": "r²SCAN", "program": "dft", "known_error": "In our tests on 74 crystals, none a known magnet or with a U, 83 quadrupole couplings lay typically 10% from the measured ones, but small ones can be far off, and in four salts with nearly degenerate d orbitals Fe's Mössbauer splittings were mostly 1.6 to 3 times too large."}, "notes": ["The gradients are for atoms at rest. Vzz is the tensor's principal value of largest size. A coupling is the size of eQVzz/h, for the isotope's tabulated quadrupole moment Q (Stone, IAEA, INDC(NDS)-0833, 2021). A site's number counts its element's sites in the structure's order.", "The gradients are those of the magnetic state, whose order, uneven filling of the orbitals or slight distortion can give a site a gradient or an asymmetry that the structure's symmetry forbids. Where it makes a site's atoms differ, the largest is given. An NQR line leaves out the hyperfine field of that order, which would split it.", "The remaining notes are on the crystal's structure and ground state.", "r²SCAN can choose the wrong magnetic order, or give one to a crystal that really has none."], "caution": "The crystal's structure or ground state is in some doubt; see the notes after the results.", "structure": {"cell": {"a": 6.486, "b": 9.132, "c": 6.491}, "sites": [["Na", "2a", 0, 0, 0], ["Na", "8m", 0.25, 0.25, 0.2429], ["Cu", "2d", 0, 0, 0.5], ["F", "4i", 0, 0.2393, 0], ["F", "4j", 0, 0.2091, 0.5], ["F", "8o", 0.2022, 0, 0.2902]], "relaxed_in": "r²SCAN", "starting_structure": "a calculated one, made by putting other elements into a structure from the Materials Project or the Crystallography Open Database and relaxing it with the learned potential PET-OMat"}, "values": {"sites": {"Na1": {"Vzz_1e21_V_per_m2": 1.56, "asymmetry": 0.64, "isotope": "23Na", "quadrupole_coupling_size_MHz": 3.92, "highest_NQR_line_MHz": 2.09}, "Na2": {"Vzz_1e21_V_per_m2": 0.52, "asymmetry": 0.78, "isotope": "23Na", "quadrupole_coupling_size_MHz": 1.31, "highest_NQR_line_MHz": 0.719}, "Cu": {"Vzz_1e21_V_per_m2": 2.49, "asymmetry": 0.13, "Vzz_axis": "along b (towards a neighbouring F)", "isotope": "63Cu", "quadrupole_coupling_size_MHz": 13.3, "highest_NQR_line_MHz": 6.65}, "F1": {"Vzz_1e21_V_per_m2": -1.01, "asymmetry": 0.19}, "F2": {"Vzz_1e21_V_per_m2": 10.8, "asymmetry": 0.02}, "F3": {"Vzz_1e21_V_per_m2": 12.3, "asymmetry": 0.16}}}, "ground_state": {"method": "r²SCAN", "program": "dft", "energy_above_hull_meV_per_atom": 31, "magnetic_order": "ferromagnetic", "kind_of_order_is_decided_in_this_method": false}, "notes_on_the_results": {"notes": ["By Löwdin's projections, Cu's d orbitals hold 8.79 electrons, and dxy + dx²−y² − (dxz + dyz)/2 − dz² is +0.02, with z along the axis of Vzz. These counts move charge from anions to cations, so they compare only between sites with like neighbours, and to about 0.03 electron. A positive imbalance makes Vzz more positive, but uneven p orbitals, which aren't counted, often outweigh it.", "The remaining notes are on the crystal's structure and ground state.", "Learned potentials relaxed some other structures of this formula and put them higher, and DFT didn't calculate them, so one may still be lower.", "The magnetic order is undecided, since the lowest states are too close to rank with confidence.", "Without a U, the gap in r²SCAN of a compound with moments on an open d shell can be several times too narrow."]}, "run_times": {"this_property": ["r²SCAN single point with electric field gradients (14 atoms, 192 k-points, spin-polarised): 10 s on 16 vCPUs (AMD EPYC).", "r²SCAN single point (14 atoms, 192 k-points, spin-polarised): 22 s on 16 vCPUs (Intel Xeon).", "Together these used 8.5 vCPU-minutes."]}}